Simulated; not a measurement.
{"formula": "Zr3NiIr2In2Al", "space_group": "Amm2", "property": "relaxed structure and formation energy", "method": {"name": "r²SCAN", "program": "dft", "known_error": "On alloys and other crystals with few anions or none in our tests, it missed measured formation enthalpies by 0.05 eV per atom and volumes by 1.5% on average. Its competing phases and elements may have used any of our builds. Put on one zero, their energies agreed within 0.13 meV per atom in nine of ten, but about one magnetic run in fifty ended in another state."}, "notes": ["A learned potential took the relaxation's first steps, and DFT finished it. No distortion of lower symmetry was looked for, except any that an order of spins or orbitals brings, so the crystal may be unstable against one.", "The values with spin–orbit coupling rest on a further run, with no atom moved. All the others leave it out.", "The hull is built from a list of measured and predicted phases of these elements, in the same method. Most of those were relaxed by a learned potential and then loosely by DFT, which in a few left the potential's cell as it was.", "In our tests the cohesive energies of 22 transition metals missed by 0.4 eV per atom on average, and a compound carries its elements' errors in proportion.", "The states at the Fermi level are averaged over about 0.1 eV.", "A label such as Zr1 counts that element's sites, in the structure's order.", "Our list of phases has no other structure of this formula, so none was compared."], "values": {"formation_energy_eV_per_atom": -0.784, "energy_above_hull_meV_per_atom": 0, "cohesive_energy_eV_per_atom": 5.71, "band_gap_eV": 0.0, "states_at_fermi_level_per_eV_per_atom": 0.41, "unenhanced_sommerfeld_coefficient_mJ_per_K2_per_mol_of_atoms": 0.98, "density_g_per_cm3": 10.01, "volume_Å3_per_atom": 17.94, "magnetic_order": "none", "formation_energy_with_spin_orbit_eV_per_atom": -0.784, "band_gap_with_spin_orbit_eV": 0.0, "states_at_fermi_level_with_spin_orbit_per_eV_per_atom": 0.37, "dimensions_of_bonding": 3, "is_polar": true, "nearest_neighbours_Å": {"Ni–Al": 2.41, "Ni–In": 2.62, "Ir–Al": 2.71, "Zr–Ir": 2.74}, "neighbours": {"Zr1": "4 Ir at 2.79 Å, 2 Al at 2.97 Å, 4 In at 3.15 Å, 1 Ni at 3.26 Å and 2 Zr at 3.37 Å", "Zr2": "4 Ir (2 at 2.74 and 2 at 2.95 Å), 1 Ni at 2.85 Å, 2 Al at 3.07 Å, 4 In (2 at 3.09 and 2 at 3.13 Å) and 2 Zr at 3.37 Å", "Ni": "2 Al at 2.41 Å, 4 In at 2.62 Å and 3 Zr (2 at 2.85 and 1 at 3.26 Å)", "Ir": "1 Al at 2.71 Å, 6 Zr (2 at 2.74, 2 at 2.79 and 2 at 2.95 Å) and 2 In at 2.86 and 2.87 Å", "In": "2 Ni at 2.62 Å, 2 Ir at 2.86 and 2.87 Å, 6 Zr (2 at 3.09, 2 at 3.13 and 2 at 3.15 Å), 3 In (1 at 3.28 and 2 at 3.37 Å) and 1 Al at 3.32 Å", "Al": "2 Ni at 2.41 Å (89° apart), 2 Ir at 2.71 Å and 6 Zr (2 at 2.97 and 4 at 3.07 Å)"}, "shortest_distances_of_other_pairs_Å": {"Ni–Ni": 3.37, "Ir–Ir": 3.37, "Al–Al": 3.37}, "lowest_mixture_of_other_formulas": [{"formula": "Zr3Ir2In3", "space_group": "P-62m", "share_of_atoms": 0.593, "formation_energy_eV_per_atom": -0.732, "structure_is_from": "OQMD"}, {"formula": "Zr6Ni16Al7", "space_group": "Fm-3m", "share_of_atoms": 0.19, "formation_energy_eV_per_atom": -0.616, "structure_is_from": "Alexandria"}, {"formula": "ZrIrAl", "space_group": "Pnma", "share_of_atoms": 0.183, "formation_energy_eV_per_atom": -1.024, "structure_is_from": "Alexandria"}, {"formula": "Zr2Ir3Al", "space_group": "P6_3/mmc", "share_of_atoms": 0.026, "formation_energy_eV_per_atom": -0.977, "structure_is_from": "OQMD"}, {"formula": "ZrNi3", "space_group": "P6_3/mmc", "share_of_atoms": 0.009, "formation_energy_eV_per_atom": -0.441, "structure_is_from": "the Materials Project"}], "energy_above_that_mixture_meV_per_atom": -17}, "structure": {"cell": {"a": 3.37, "b": 12.903, "c": 7.427}, "sites": [["Zr", "2a", 0, 0, 0], ["Zr", "4d", 0, 0.1963, 0.384], ["Ni", "2a", 0, 0, 0.5613], ["Ir", "4e", 0.5, 0.1624, 0.0986], ["In", "4e", 0.5, 0.127, 0.7174], ["Al", "2b", 0.5, 0, 0.3293]], "relaxed_in": "r²SCAN", "before_relaxation": {"source": "a calculated one from the Open Quantum Materials Database", "space_group": "Amm2", "cell": {"a": 3.45, "b": 12.9, "c": 7.424}, "sites": [["Zr", "2a", 0, 0, 0], ["Zr", "4d", 0, 0.1964, 0.3805], ["Ni", "2a", 0, 0, 0.5583], ["Ir", "4e", 0.5, 0.1622, 0.0963], ["In", "4e", 0.5, 0.1267, 0.7149], ["Al", "2b", 0.5, 0, 0.3275]]}}, "notes_on_the_results": {"notes": ["The formation energy is relative to ω-Zr (lower in r²SCAN than its usual form), ferromagnetic fcc Ni, fcc Ir, tetragonal In and fcc Al.", "No lower state came from starting with parallel or opposed spins."]}, "run_times": {"relaxation_and_ground_state": ["The learned potential PET-OMat, first guess at the structure, which DFT may not use (9 atoms): 10 s on 4 vCPUs (AMD EPYC).", "r²SCAN single point, 8 runs (9 atoms): from 11 s (192 k-points, light settings) to 29 s (192 k-points, spin-polarised, light settings) on 4 vCPUs (AMD EPYC), summing to 2.6 min.", "r²SCAN single point, 4 runs (18 atoms, spin-polarised, light settings): from 17 s to 22 s (both of those: 96 k-points) on 16 vCPUs (AMD EPYC), summing to 75 s.", "r²SCAN relaxation, 2 runs (9 atoms): 14 s (275 k-points, 5 steps) and 26 s (600 k-points, 6 steps) on 16 vCPUs (AMD EPYC).", "r²SCAN single point with band energies (9 atoms, 288 k-points, bands at 228 k-points): 16 s on 16 vCPUs (AMD EPYC).", "r²SCAN single point with density of states (9 atoms, 144 k-points, 1,152-point k-mesh for the density of states): 12 s on 16 vCPUs (AMD EPYC).", "r²SCAN+SOC single point with density of states (9 atoms, 144 k-points, 1,152-point k-mesh for the density of states): 35 s on 16 vCPUs (AMD EPYC).", "Together these used 59 vCPU-minutes."]}}